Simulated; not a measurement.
{"formula": "Ba2CoF6", "space_group": "P-1", "property": "effective masses", "method": {"name": "r²SCAN+U without spin–orbit coupling or phonons, as the bare bands' conductivity masses, averaged over each edge's carriers at 300 K", "program": "The DFT code and BoltzTraP2 26.3.1"}, "notes": ["A carrier's mass is the harmonic mean over directions.", "The distance to the next band is the least at one k-point, among the states within 0.1 eV of the edge.", "A density-of-states mass is that of one band with both spins which would hold as many carriers.", "The moments are held in their order, which a real crystal may have lost at 300 K. Another order, even of nearly the same energy, can halve or double a heavy mass.", "Values are capped at 50 mₑ. A heavier mass is only rough, and the interpolation's noise can make it far too light.", "These masses can depend strongly on the U, and with the same U two codes differed by a quarter in one of our tests. Real carriers in such a crystal may hop as small polarons, which are left out.", "Coordinates of k are in the reciprocal axes of the conventional cell.", "The remaining notes are on the crystal's structure and ground state.", "The crystal's structure is within 0.1 Å of space group Cmce.", "In our tests on five chlorides and bromides, the gap in r²SCAN with a U was up to 1.5 eV too narrow. We have tested no fluoride, whose gap may be several eV too narrow.", "r²SCAN+U can choose the wrong magnetic order, or give one to a crystal that really has none.", "With a U, an order of the d orbitals can distort a crystal far more than it really does."], "caution": "Some of these results are doubtful; see the notes after them.", "values": {"electron_mass_mₑ": "over 50", "electron_masses_by_direction_mₑ": {"at 3° from [1−10]": "over 50", "at 4° from [110]": "over 50", "at 4° from the normal to the ab plane": "over 50"}, "electron_density_of_states_mass_mₑ": 36, "effective_density_of_conduction_states_at_300_K_per_cm3": 5.4e+21, "conduction_bottom_at": "zone-boundary point k = (0, 0.5, 0)", "distance_to_the_next_conduction_band_of_its_spin_eV": 0.95, "distance_to_the_conduction_bottom_of_the_other_spin_eV": 0.0, "hole_mass_mₑ": "over 50", "hole_masses_by_direction_mₑ": {"at 7° from [1−10]": 39, "at 7° from [110]": 50, "normal to the ab plane": "over 50"}, "hole_density_of_states_mass_mₑ": 19, "effective_density_of_valence_states_at_300_K_per_cm3": 2.2e+21, "valence_top_at": "zone-boundary point k = (0, 0, 0.5)", "distance_to_the_next_valence_band_of_its_spin_eV": 0.09, "distance_to_the_valence_top_of_the_other_spin_eV": 0.0}, "structure": {"cell": {"a": 5.771, "b": 5.772, "c": 8.658, "alpha": 109.36, "beta": 90.04, "gamma": 90.17}, "sites": [["Ba", "2i", 0.0014, 0.3468, 0.6961], ["Ba", "2i", 0.4995, 0.1516, 0.3018], ["Co", "1a", 0, 0, 0], ["Co", "1e", 0.5, 0.5, 0], ["F", "2i", 0.0017, 0.1195, 0.2403], ["F", "2i", 0.1982, 0.6982, 0], ["F", "2i", 0.2499, 0.5017, 0.4997], ["F", "2i", 0.2505, 0.0013, 0.5001], ["F", "2i", 0.3055, 0.1931, 0.9974], ["F", "2i", 0.4994, 0.3816, 0.7599]], "relaxed_in": "r²SCAN+U (U = 2.3 eV on Co)", "starting_structure": "a guess, made by putting other elements into another crystal's structure, and relaxing or resizing it with learned potentials"}, "ground_state": {"method": "r²SCAN+U", "program": "dft", "energy_above_hull_meV_per_atom": 2, "magnetic_order": "ferrimagnetic"}, "notes_on_the_results": {"notes": ["The conduction band comes within 0.02 eV of its bottom at the zone-boundary point k = (0, 0, 0.5) too.", "Electrons, whose edge lies at the zone-boundary point k = (0, 0.5, 0): 930 mₑ at 3° from [1−10], 2400 at 4° from [110] and 7300 at 4° from the normal to the ab plane, with a harmonic mean of 1800. Their band comes within 0.02 eV of that edge at the zone-boundary point k = (0, 0, 0.5), where the gap counts as direct. Their density-of-states mass, that of one band with both spins which would hold as many carriers as all their valleys do, is 36.1 mₑ. At the edge's own wavevector, the next band of its spin lies 1.21 eV higher. Among the states within 0.1 eV of the edge, that vertical distance falls to about 0.95 eV. The other spin's edge lies at about the same level.", "Holes, whose edge lies at the zone-boundary point k = (0, 0, 0.5): 39.1 mₑ at 7° from [1−10], 49.7 at 7° from [110] and 1600 normal to the ab plane, with a harmonic mean of 65. Their density-of-states mass, that of one band with both spins which would hold as many carriers as all their valleys do, is 19.5 mₑ. At the edge's own wavevector, the next band of its spin lies 0.15 eV lower. Among the states within 0.1 eV of the edge, that vertical distance falls to about 0.09 eV. The other spin's edge lies at about the same level.", "The remaining notes are on the crystal's structure and ground state.", "The crystal's relaxation began in space group Cmce with 18 atoms in the primitive cell, and didn't keep that symmetry.", "Its opposed Co moments are equal, as in an antiferromagnet, and it counts as ferrimagnetic only because no symmetry relates their sites."], "on_the_method": {"known_error": "We have no test on magnets or on bands as narrow as its electrons' and holes', whose masses depend strongly on the functional and the U, and whose real carriers often hop as small polarons."}}, "run_times": {"this_property": ["r²SCAN+U single point with band energies, 4 runs (18 atoms, 160 k-points, spin-polarised): from 31 s (bands at 40 k-points) to 1.8 min (bands at 320 k-points) on 16 vCPUs (AMD EPYC), summing to 4.2 min.", "BoltzTraP2, band interpolation and Boltzmann transport (18 atoms, 6 bands, 100 irreducible k-points): 3 s on 4 vCPUs (AMD EPYC).", "Together these used 68 vCPU-minutes."]}}